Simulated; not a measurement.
{"step": "Rh(C2H5)Cl2* → Rh(C2H4)Cl2* + H*", "face": "RhAl(110)", "about": "Part of a network of reactions for the thermal atomic layer deposition of RhAl on itself. The slab was cut from the crystal at rev-vdW-DF2's lattice (a = 2.990 Å), and is 6.4 Å thick, with its lowest 50% of atoms held and Al and Rh outermost. In rev-vdW-DF2 it had the lowest surface energy of 8 endings of 5 low-index faces that aren't polar, each in its smallest cell, at chemical potentials midway between those of the film's equilibria with its two neighbouring solids. In rev-vdW-DF2's tests of this slab with Cl, CO and an adatom, a finer k-mesh than the energies' moved an energy of adsorption by up to 0.04 eV (2.3%), a wider cell (where the site was the same) by 0.009 eV (0.5%), and more held layers by 0.06 eV (3.7%), where the percentages are of those energies' mean size.", "method": "Plane-wave PAW DFT in our DFT code. rev-vdW-DF2 made the structures and vibrations, from starts that learned potentials proposed, and r²SCAN+rVV10, optB88-vdW and RPBE are single points on those structures. optB88-vdW is close kin to rev-vdW-DF2, so their agreement shows little, and RPBE has no dispersion, so it binds large fragments too weakly. A star marks what is adsorbed. Each fragment is alone in its cell on a clean face, where a film that grows is crowded and rough. Energies are electronic, with no zero-point energy unless they say so. The slab is Al32Rh32, with its lowest 32 atoms held, in a cell of 1.01 nm² by 25 Å, with a dipole correction. Its k-mesh is 2×2 shifted for structures and 3×3 for energies, which are extrapolated from a Gaussian smearing of 0.2 eV. Each energy had a search for lower electronic states. rev-vdW-DF2's also tested for a magnet, and the other methods have spin only where it found one. Wavenumbers are with the slab held still, so by the reduced mass the stretch of a bond to one of its atoms is too low, by up to about half where that atom is much the lighter. Reactants and products are each at their lowest found, and apart, from runs that aren't among those timed here. Atoms count as bonded within 1.22 times the sum of their covalent radii plus 0.1 Å, and hollows of different stacking aren't told apart.", "search": "The learned potential PET-MAD began 18 scans and 40 guesses with the bonds half made, and refined the lowest, which it also tried at 24 other places. Another learned potential climbed from 32 copies of the lowest tops. DFT tried 4 of the lowest paths, and a lower one may exist. Moves between sites and conformers are taken to be faster than the step. One calculator jumped between all these structures, which is the likely cause of any warning on its trajectory's energy.", "known_errors": ["Against 15 barriers of small molecules on Ru, Rh, Ir and NiAl, derived from measurements (three are those of functionals that match molecular beams, one of them RPBE), the mean absolute error was 0.41 eV (46% of the mean size) in rev-vdW-DF2, 0.50 (55%) in r²SCAN+rVV10, 0.35 (39%) in optB88-vdW and 0.16 (18%) in RPBE. On average rev-vdW-DF2 put the 7 from the gas 0.56 eV (77%) too low, the 5 splittings on the surface 0.29 eV (31%) too low and the 3 recombinations 0.28 eV (22%) too high. In rev-vdW-DF2, 29 differences between them of over 0.2 eV (0.87 on average) were 58% off, and 86% had the right sign. So rev-vdW-DF2 missed our pass mark (0.2 eV and 25%, with differences under 50% off and 85% right in sign). RPBE met it. Trends between faces are barely tested. No measured case had a halogen, a precursor or a large ligand, or was on Mo or a silicide.", "In all 26 whole reactions that were checked against tabulated enthalpies (of metal halides, carbonyls and RuO₄), all four methods put the way from the gaseous precursor to the film too far uphill, by a mean 1.6 to 1.9 eV a molecule (47% to 57% of the mean size). Their spread doesn't show this error, and how it's shared among the steps is unknown.", "A random 162 steps were searched again on PET-MAD alone, about three times as hard and from another seed. In rev-vdW-DF2 its top was over 0.1 eV lower (about 14% of a typical barrier) in 24, and that much higher in 11. Only 10 of the lower ones were converged saddles that lead to the products, and those were at most 0.5 eV lower.", "As a test of the program alone, VASP made r²SCAN+rVV10 single points on the same structures for 1099 steps of smaller fragments without spin. Its barriers differed from our DFT code's by a mean 0.004 eV (0.6% of their mean size), and by at most 0.03."], "outcome": "The top is a saddle that was converged on DFT's forces, with a negative curvature along its mode. DFT relaxations from its two sides gave the structures before and after it. Those could stop at 0.05 eV/Å, so either may be a shelf and no true minimum.", "top_above_the_reactants_eV": {"rev-vdW-DF2": 0.93, "r²SCAN+rVV10": 0.91, "optB88-vdW": 0.95, "RPBE": 1.16, "range": "0.25 eV, 25% of their mean size (0.04 eV without RPBE)"}, "reaction_energy_eV": {"rev-vdW-DF2": -0.19, "r²SCAN+rVV10": -0.32, "optB88-vdW": -0.12, "RPBE": 0.01, "range": "0.33 eV, 206% of their mean size (0.20 eV without RPBE)", "signs": "too near zero to tell"}, "rates": {"about": "By transition-state theory, at kT/h over the highest in free energy of the top and the two sides, with no tunnelling, diffusion or count of equivalent paths. Where two fragments meet, a constant is per site, and is to be multiplied by both coverages. The adsorbate's atoms vibrate harmonically on a rigid slab, with imaginary modes and those under 50 cm⁻¹ raised to that, which understates the entropy of what is loosely bound.", "°C": [200, 300, 400], "forward": {"rev-vdW-DF2_zero_point_change_to_the_top_eV": -0.21, "rev-vdW-DF2_prefactor_over_the_top_at_300_°C_per_s": "6.9e+12", "log10_rate_constant_per_s": {"rev-vdW-DF2": [5.1, 6.5, 7.6], "r²SCAN+rVV10": [5.4, 6.8, 7.8], "optB88-vdW": [4.9, 6.4, 7.4], "RPBE": [2.6, 4.5, 5.8], "range": [2.8, 2.3, 2.0], "range_without_RPBE": [0.5, 0.4, 0.4]}}, "backward": {"rev-vdW-DF2_zero_point_change_to_the_top_eV": -0.07, "rev-vdW-DF2_prefactor_over_the_top_at_300_°C_per_s": "1.7e+13", "log10_rate_constant_per_s": {"rev-vdW-DF2": [2.0, 4.0, 5.4], "r²SCAN+rVV10": [0.8, 3.0, 4.6], "optB88-vdW": [2.4, 4.4, 5.8], "RPBE": [1.6, 3.7, 5.1], "range": [1.6, 1.4, 1.2], "range_without_RPBE": [1.6, 1.4, 1.2]}}}, "in_rev-vdW-DF2": {"apart": {"Rh(C2H5)Cl2*": "Rh to 2 Al and 2 Rh; Cl to 1 Rh (×2)", "Rh(C2H4)Cl2*": "Rh to 2 Al and 2 Rh; Cl to 1 Al and 1 Rh (×2)", "H*": "H to 1 Al and 2 Rh"}, "along_the_path": {"before": {"eV_against_the_top_on_the_structures_mesh": -0.77, "parting_C5–H8_Å": 1.11, "bonded": "Rh to 2 Al and 2 Rh; Cl to 1 Al and 1 Rh; Cl to 2 Rh"}, "top": {"eV_against_the_top_on_the_structures_mesh": 0.0, "parting_C5–H8_Å": 1.69, "bonded": "Rh to 2 Al and 2 Rh; H to 1 Rh; Cl to 1 Al and 1 Rh (×2)"}, "after": {"eV_against_the_top_on_the_structures_mesh": -1.05, "parting_C5–H8_Å": 3.31, "bonded": "Rh to 2 Al and 2 Rh; H to 1 Al and 1 Rh; Cl to 1 Al and 1 Rh (×2)"}}, "at_the_top": {"bonds_to_the_slab_Å": {"Rh1–Al(s)": [2.41, 2.49], "Rh1–Rh(s)": [2.94, 3.03], "H8–Rh(s)": [1.68], "Cl9–Al(s)": [2.56], "Cl9–Rh(s)": [2.62], "Cl10–Rh(s)": [2.58], "Cl10–Al(s)": [2.8]}, "own_bonds_Å": {"Rh1–C2": 2.32, "C2–C5": 1.39, "Rh1–Cl9": 2.41, "Rh1–Cl10": 2.38}, "bader_charge_e": -1.47, "bader_charges_e": {"Rh1": -0.4, "C2": -0.11, "C5": -0.04, "Cl9": -0.55, "Cl10": -0.49}, "work_function_eV": {"clean": 5.05, "with_it": 4.68}, "d_band_centre_of_the_bonded_atoms_when_clean_eV": -1.61, "largest_move_of_a_slab_atom_Å": 0.14, "wavenumbers_cm-1": "640i 47 64 72 101 118 133 146 151 174 188 206 230 264 305 461 608 755 829 867 941 1169 1203 1394 1405 1505 2968 3043 3090 3135", "structure_Å": "Rh1 0.00 0.00 1.85; C2 1.79 -0.09 3.32; H3 0.98 0.26 3.97; H4 1.99 -1.16 3.34; C5 2.85 0.77 3.08; H6 2.77 1.83 3.34; H7 3.87 0.38 3.01; H8 2.99 1.24 1.47; Cl9 -0.11 -2.39 2.09; Cl10 -0.09 2.35 2.17; Al(s) 0.93 1.07 -0.10; Al(s) -0.96 -1.28 -0.05; Rh(s) -1.80 1.13 -0.18; Rh(s) 1.78 -1.37 -0.19; Rh(s) 3.47 1.12 -0.14; Rh(s) 0.06 -3.75 -0.14; Rh(s) -0.07 3.52 -0.13"}}, "run_times": ["a search for a fragment's poses with the learned potential PET-MAD (74 atoms): 603 s on 16 vCPUs (Intel Xeon).", "a search for a step's saddles with the learned potential PET-MAD (74 atoms): 1,309 s on 16 vCPUs (AMD EPYC).", "rev-vdW-DF2 search for a saddle and its ends in our DFT code, with the learned potential PET-MAD choosing the steps, 2 runs (74 atoms): 524 to 684 s each on 16 vCPUs (AMD EPYC).", "rev-vdW-DF2 relaxation of a slab in our DFT code (64 atoms): 21 s on 16 vCPUs (AMD EPYC).", "rev-vdW-DF2 single point on a slab in our DFT code, with a search for lower electronic states, 3 runs (64 to 74 atoms): 12 to 205 s each on 16 vCPUs (AMD EPYC).", "r²SCAN+rVV10 single point on a slab in our DFT code, with a search for lower electronic states, 2 runs (64 to 74 atoms): 72 to 369 s each on 16 vCPUs (AMD EPYC, Intel Xeon).", "optB88-vdW single point on a slab in our DFT code, with a search for lower electronic states, 2 runs (64 to 74 atoms): 21 to 37 s each on 16 vCPUs (AMD EPYC).", "RPBE single point on a slab in our DFT code, with a search for lower electronic states, 2 runs (64 to 74 atoms): 18 to 24 s each on 16 vCPUs (AMD EPYC).", "searches for saddles and their ends with a learned potential, and not DFT (74 atoms): 24 s on one shared H100.", "rev-vdW-DF2 force constants of an adsorbate by finite differences in our DFT code, 2 runs (74 atoms): 352 to 652 s each on 16 vCPUs (AMD EPYC)."]}